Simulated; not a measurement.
{"formula": "Ba3Si2N2", "space_group": "P2_1/m", "property": "plasma frequency and Fermi velocity", "method": {"name": "r²SCAN+rVV10", "program": "The DFT code and BoltzTraP2 26.3.1", "known_error": "In our tests on 28 metals, its plasma frequencies missed the measured ones by 13% in the median and were mostly too high, most of all in the magnets Fe and FeSn, at 1.7 and 2.6 times the measured."}, "notes": ["BoltzTraP2 interpolated the bands from 448 irreducible k-points. The sums over the Fermi surface are at 300 K, without spin–orbit coupling. The plasma frequency is Drude's, unscreened. All electrons are taken to have one mean free path λ, which isn't calculated. Correlations that make electrons heavier are left out."], "caution": "Some of these results are doubtful; see the notes after them.", "structure": {"cell": {"a": 9.577, "b": 4.005, "c": 10.026, "beta": 114.03}, "sites": [["Ba", "2e", 0.0376, 0.25, 0.1772], ["Ba", "2e", 0.6088, 0.25, 0.8585], ["Ba", "2e", 0.8078, 0.25, 0.4378], ["Si", "2e", 0.2308, 0.25, 0.8446], ["Si", "2e", 0.4287, 0.25, 0.449], ["N", "2e", 0.0727, 0.25, 0.6796], ["N", "2e", 0.1809, 0.25, 0.992]], "relaxed_in": "r²SCAN+rVV10", "starting_structure": "a calculated one from the Open Quantum Materials Database"}, "values": {"plasma_frequency_eV": 1.92, "rms_fermi_velocity_1e5_m_per_s": 4.1, "resistivity_times_mean_free_path_1e-16_ohm_m2": 55.0, "lowest_plasma_frequency_eV": 0.39, "highest_plasma_frequency_eV": 3.22, "resistivity_times_mean_free_path_along_best_axis_1e-16_ohm_m2": 19.4, "resistivity_times_mean_free_path_along_worst_axis_1e-16_ohm_m2": null}, "ground_state": {"method": "r²SCAN+rVV10", "program": "dft", "energy_above_hull_meV_per_atom": 150, "magnetic_order": "none"}, "notes_on_the_results": {"notes": ["The plasma frequency is 3.22 eV along b, 0.69 at 12° from the normal to the ab plane and 0.39 at 12° from a, with a root mean square of 1.92. On their own k-mesh, these sums have 0.21 states per eV and atom at the Fermi level.", "The resistivity times λ is 19.4 × 10⁻¹⁶ Ω m² along b, 441 at 13° from the normal to the ab plane and 1300 at 13° from a, with a harmonic mean of 55.0. A product of over 999 isn't given as a value, since it is only rough, and the k-mesh's noise can make it far too low.", "Its free electrons move almost only along one direction. Such a metal often opens a gap by a Peierls distortion, which needs a larger cell or less symmetry than the relaxation allows."]}, "run_times": {"this_property": ["r²SCAN+rVV10 single point with band energies, 5 runs (14 atoms, 140 k-points): from 17 s (bands at 64 k-points) to 44 s (bands at 448 k-points) on 16 vCPUs (Intel Xeon), summing to 2.4 min.", "BoltzTraP2, band interpolation and Boltzmann transport, 3 runs (14 atoms, 3 bands): from 2 s (64 irreducible k-points) to 3 s (448 irreducible k-points) on 4 vCPUs (AMD EPYC), summing to 7 s.", "Together these used 39 vCPU-minutes."]}}